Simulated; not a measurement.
{"formula": "Ga8As7P", "space_group": "F-43m", "property": "self-trapping of a carrier as a small polaron", "of": {"carrier": "electron"}, "method": {"name": "r²SCAN supercell at one k-point, searched from several distortions in PBEsol, with the carrier's self-interaction avoided by taking its energy from an orbital of the distorted, neutral cell and its forces from a run with a twentieth of it", "program": "VASP 6.6.1, with our DFT code for the permittivities", "known_error": "In 34 cases in oxides and halides, of which only three were free holes, it agreed with measurement on whether a carrier traps itself."}, "notes": ["A starting distortion around a single atom was calculated for Ga, and for no other element.", "Only a few of the crystal's bonds and sites were distorted, so a trap elsewhere isn't ruled out.", "The remaining notes are on the crystal's structure and ground state.", "The gap in r²SCAN is typically 20 to 30% too narrow, by our tests."], "values": {"trapping_energy_eV": 0.0}, "structure": {"cell": {"a": 11.278}, "sites": [["Ga", "16e", 0.1251, 0.1251, 0.1251], ["Ga", "16e", 0.6227, 0.6227, 0.6227], ["As", "4a", 0, 0, 0], ["As", "24g", -0.0001, 0.25, 0.25], ["P", "4b", 0.5, 0.5, 0.5]], "relaxed_in": "r²SCAN", "starting_structure": "an ordered model of a disordered alloy, made by putting other elements into a structure from the Materials Project or the Crystallography Open Database and relaxing it with the learned potential PET-OMat"}, "ground_state": {"method": "r²SCAN", "program": "our DFT code", "energy_above_hull_meV_per_atom": 3, "magnetic_order": "none"}, "notes_on_the_results": {"notes": ["The supercell has 64 atoms, and its images lie 11.3 Å apart. In that cell, at one mean-value k-point, away from Γ, VASP relaxed three starting distortions with PBEsol, in which none bound the electron, and then the likeliest of them with r²SCAN. In r²SCAN, at that k-point, the undistorted cell's lowest empty orbital is 63% on Ga, 31% on As and 6% on P, counting only what lies within spheres about the atoms, which would miss much of it if it is s-like.", "No self-trapped electron was found. From the likeliest starting structure it spread too far to count as localised in both functionals, even when the forces that it exerts on the atoms were artificially increased. So the trapping energy is given as 0. A large polaron, wider than the cell, isn't ruled out."]}, "run_times": {"this_property": ["Our DFT code, r²SCAN single point (16 atoms, 3×3×3 k-mesh): 8 s on 4 vCPUs (AMD EPYC).", "Our DFT code, r²SCAN DFPT Γ-point phonons, permittivity and Born charges with their ground state (16 atoms, 4×4×4 k-mesh, 7×7×7 k-mesh for the density and further k-points of its own for the field's response): 97 s on 16 vCPUs (AMD EPYC)."]}}